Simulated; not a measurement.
{"formula": "Lu2FeC4", "space_group": "Ibam", "property": "plasma frequency and Fermi velocity", "method": {"name": "r²SCAN", "program": "The DFT code and BoltzTraP2 26.3.1", "known_error": "In our tests on 28 metals, its plasma frequencies missed the measured ones by 13% in the median and were mostly too high, most of all in the magnets Fe and FeSn, at 1.7 and 2.6 times the measured."}, "notes": ["These are the figures of the magnetic order that is given, and can change much with that order.", "The remaining notes are on the crystal's structure and ground state.", "r²SCAN puts the magnetic metals Cr, Fe and Co too low in energy beside many of their compounds, so one that has been made can seem unstable, most of all where that element is among its competing phases."], "caution": "Some of these results are doubtful; see the notes after them.", "structure": {"cell": {"a": 7.402, "b": 9.265, "c": 4.906}, "sites": [["Lu", "8j", 0.1532, 0.3549, 0], ["Fe", "4a", 0, 0, 0.25], ["C", "8j", 0.1587, 0.6305, 0], ["C", "8j", 0.168, 0.078, 0]], "relaxed_in": "r²SCAN", "starting_structure": "a calculated one from the Materials Project"}, "values": {"plasma_frequency_eV": null, "rms_fermi_velocity_1e5_m_per_s": null, "resistivity_times_mean_free_path_1e-16_ohm_m2": null}, "ground_state": {"method": "r²SCAN", "program": "dft", "energy_above_hull_meV_per_atom": 5, "magnetic_order": "antiferromagnetic"}, "notes_on_the_results": {"notes": ["BoltzTraP2 interpolated the bands from 1264 irreducible k-points. The sums over the Fermi surface are at 300 K, without spin–orbit coupling. The plasma frequency is Drude's, unscreened. All electrons are taken to have one mean free path λ, which isn't calculated. Correlations that make electrons heavier are left out. The figures below failed a check, so they are only a guide, and aren't given as values.", "The plasma frequency is 0.54 eV along a, 0.37 along b and 0.34 along c, with a root mean square of 0.43. The root-mean-square velocity is 2.37 × 10⁵ m/s. On their own k-mesh, these sums have 0.015 states per eV and atom at the Fermi level.", "The resistivity times λ is 455 × 10⁻¹⁶ Ω m² along a, 870 along b and 903 along c, with a harmonic mean of 674.", "With under 0.02 states per eV and atom at the Fermi level the sums are unsure, since the k-meshes may miss or misjudge such small pockets of carriers.", "The remaining notes are on the crystal's structure and ground state.", "DFT often gives a metal weak moments that the real one lacks, so this one's may not be real."]}, "run_times": {"this_property": ["r²SCAN single point with band energies, 15 runs (28 atoms, 300 k-points, spin-polarised): from 70 s (bands at 69 k-points) to 2.4 min (bands at 253 k-points) on 16 vCPUs (AMD EPYC), summing to 27 min.", "BoltzTraP2, band interpolation and Boltzmann transport, 4 runs (28 atoms, 10 bands): from 3 s (69 irreducible k-points) to 7 s (1,264 irreducible k-points) on 4 vCPUs (Intel Xeon), summing to 19 s.", "Together these used 7.1 vCPU-hours."]}}